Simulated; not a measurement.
{"material": "amorphous Al₆₃P₃₀Si₇ oxide", "family": "silicate glasses and oxynitrides", "design": {"base": "Al", "second": "P", "second_percent": 30, "third": "Si", "third_percent": 7, "fourth": null, "fourth_percent": 0, "nitrogen": 0}, "nominal_atomic_percent": {"Al": 22.22, "O": 64.73, "P": 10.58, "Si": 2.47}, "method": "The learned potential PET-MAD-S 1.6 cooled 6 melts of about 100 atoms (starting temperature 3600 to 4100 K) at 79 to 90 K/ps, with its pressure corrected to DFT's, to 45% of their starting temperature, and then to 300 K in a few ps. r²SCAN+rVV10 then relaxed each glass's atoms and volume at 0 K. Springs kept the hot anions from pairing. So fast a quench leaves more disorder than a real glass has, and the composition may really crystallise or unmix. VASP then calculated the cells in r²SCAN+rVV10 at one k-point, without spin. A cell counts as relaxed if no force is over 0.15 eV/Å. A learned potential proposes how the ions follow a strain or a field, and directions in which it slides are pinned. That can leave one cell's modulus a fifth too high. The moduli are Voigt's averages, an upper bound. Neighbours are counted within 1.32 times the cation's usual distance to its three nearest anions, and their means are over the cations. The mean bond length averages each kind of bond's median. The formation energy is from the elements' crystals and molecules, whose runs had their own cutoff and k-meshes, with no correction. The electrons' responses are plain r²SCAN's. The spectrum is of independent electrons on a finer mesh, with the empty bands raised by HSE06's shift. Tauc's line is fitted where α is 30,000 to 200,000 per cm, and no gap is given where it ends well below the cells' lowest transitions. The index is at 633 nm, from ε∞ in a finite field, with that spectrum's dispersion.", "check_against_measurements": {"summary": "Against measurements on dense films and bulk glasses of oxides and oxynitrides, this method's mean error, and its root-mean-square error in a change, were: density 1% low and 5% (45 cases); Young's modulus 18% low and 21% (29 cases); index 1% high and 3% (34 cases); dielectric constant κ 3% low and 37% (76 cases); Tauc gap 13% low and 23% (31 cases, and 1 with no value). Over amorphous materials of all sorts, they were 1% high and 2% for 50 bond lengths, and 1% high and 13% for 53 coordination numbers. No formation energy or thermal conductivity was compared.", "properties": {"density": {"bar": "met", "least_change_taken_as_resolved": "12%"}, "Young's modulus": {"bar": "missed, with an error in a change of 21% (23% among films), against a bar of 11% and 64% for predicting no change", "least_change_taken_as_resolved": "26%"}, "refractive index": {"bar": "missed, with an error in a change of 4.1% among films, against a bar of 3.5% and 19% for predicting no change", "least_change_taken_as_resolved": "7%"}, "dielectric constant κ": {"bar": "missed, with an error in a change of 37% (45% among films), against a bar of 15% and 90% for predicting no change", "least_change_taken_as_resolved": "45%"}, "Tauc gap": {"bar": "missed, with an error in a change of 23%, against a bar of 9% and 39% for predicting no change", "least_change_taken_as_resolved": "26%"}, "mean bond length": {"bar": "missed, with an error in a change of 2.7% among films, against a bar of 2% and 22% for predicting no change", "least_change_taken_as_resolved": "4%"}, "mean coordination number": {"bar": "missed, with an error in a change of 13% (15% among films), against a bar of 10% and 69% for predicting no change", "least_change_taken_as_resolved": "17%"}}}, "density_g_per_cm3": {"mean": 2.868, "standard_error": 0.038, "cells": 6}, "youngs_modulus_gpa": {"mean": 113.032, "standard_error": 4.453, "cells": 6}, "refractive_index": {"mean": 1.588, "standard_error": 0.005, "cells": 4}, "static_dielectric_constant": {"mean": 6.093, "standard_error": 0.157, "cells": 4}, "tauc_gap_ev": {"mean": 6.591, "standard_error": 0.217, "cells": 4}, "mean_coordination": {"mean": 4.393, "standard_error": 0.049, "cells": 6}, "mean_bond_length_angstrom": {"mean": 1.722, "standard_error": 0.007, "cells": 6}, "formation_energy_ev_per_atom": {"mean": -2.933, "standard_error": 0.007, "cells": 6}, "reuss_lower_bound_on_youngs_modulus_gpa": 107.53, "neighbours": {"Al": {"O": {"number": 4.617, "median_distance_angstrom": 1.811}}, "O": {"Al": {"number": 1.587, "median_distance_angstrom": 1.811}, "P": {"number": 0.651, "median_distance_angstrom": 1.524}, "Si": {"number": 0.158, "median_distance_angstrom": 1.638}}, "P": {"O": {"number": 4.0, "median_distance_angstrom": 1.524}}, "Si": {"O": {"number": 4.067, "median_distance_angstrom": 1.638}}}, "spectrum": {"note": "Near and below the gap it includes the defect states that so fast a quench leaves.", "photon_energy_ev": [5.6, 6.1, 6.6, 7.1, 7.6, 8.1, 8.6, 9.1, 9.6], "epsilon_2": [0.0, 0.004, 0.028, 0.077, 0.155, 0.288, 0.463, 0.669, 0.914]}, "notes_on_the_results": {"remarks": ["HSE06's highest filled and lowest empty levels at Γ, which may be a defect's, lie 6.01, 6.22, 6.43, 5.83 eV apart in the cells. It puts the six levels on each side of the gap 1.17 eV further apart, on average, than r²SCAN does.", "Tauc's line is fitted to the cells' mean r²SCAN spectrum of independent electrons, raised by that much, where α is 30,000 to 200,000 cm⁻¹. α first reaches 10,000 cm⁻¹ at 6.90 eV and 100,000 cm⁻¹ at 8.55 eV.", "The cells' own indices are 1.571, 1.591, 1.594, 1.594, and those cells' mean density is 2.854 g/cm³."]}, "run_times": ["melt and quench on the learned potential PET-MAD-S 1.6 (with VASP's single points, to correct its pressure), 6 runs (97 to 102 atoms): 5,980 to 7,479 s each on 4 vCPUs (AMD EPYC).", "r²SCAN+rVV10 relaxation in VASP, 6 runs (97 to 102 atoms): 192 to 447 s each on 16 vCPUs (AMD EPYC, Intel Xeon).", "r²SCAN response to a field in VASP, 4 runs (99 to 102 atoms): 781 to 2,260 s each on 16 vCPUs (AMD EPYC).", "r²SCAN+rVV10 force constants in VASP, 4 runs (99 to 102 atoms): 499 to 716 s each on 16 vCPUs (AMD EPYC).", "r²SCAN+rVV10 elastic constants in VASP, 6 runs (97 to 102 atoms): 581 to 1,709 s each on 16 vCPUs (AMD EPYC).", "HSE06 levels in VASP, 4 runs (99 to 102 atoms): 84 to 122 s each on 16 vCPUs (AMD EPYC, Intel Xeon).", "r²SCAN optical spectrum in VASP, 4 runs (99 to 102 atoms): 290 to 890 s each on 16 vCPUs (AMD EPYC, Intel Xeon)."]}